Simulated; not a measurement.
{"formula": "GdRh2B2C", "space_group": "I4/mmm", "property": "core-level shift in X-ray photoemission", "of": {"line": "Rh 3d", "reference": "rhodium, in space group 225"}, "method": {"name": "r²SCAN without spin–orbit coupling, with a core electron lifted to the Fermi level on one atom in a supercell of 54 atoms, and the valence electrons relaxed (ΔSCF). Our own script subtracts the reference crystal's result", "program": "VASP 6.6.1", "known_error": "Our only tests on magnets were ten lines of Fe, Co, Ni, NiO, Co₃Sn₂S₂, CuBi₂O₄ and VN (to which r²SCAN gives moments), of which divalent Cu's lay 1.5 eV below the measured one, and the others from 0.7 below to 0.4 above, while in ionic oxides without moments most lines were about 1 eV too high."}, "notes": ["The f states of Gd are treated as ordinary bands, without spin–orbit coupling or a correction for their correlation. If they lie at the Fermi level, both the hole's screening and the energy, which is counted from there, are less sure than usual.", "A positive shift is a higher binding energy than the reference's. The initial-state part is from the level's depth in the ground state, and the screening part is positive where the hole is screened less well than in the reference. Satellites, vibrations and surfaces are left out.", "The level's depth is from the crystal's own cell, and the screening part from two runs of the supercell with the same settings, with the hole and without. There the hole's atom is a species of its own, and the others may have softer PAW files.", "The reference was calculated at its measured structure.", "The remaining notes are on the crystal's structure and ground state.", "r²SCAN can choose the wrong magnetic order in a metal."], "caution": "The crystal's structure or ground state is in some doubt; see the notes after the results.", "values": {"binding_energy_from_the_fermi_level_eV": 306.83, "binding_energy_shift_eV": -0.37, "initial_state_part_eV": -0.77, "screening_part_eV": 0.4, "counted_from": "the Fermi level", "reference_counted_from": "the Fermi level"}, "structure": {"cell": {"a": 3.79, "c": 10.323}, "sites": [["Gd", "2a", 0, 0, 0], ["Rh", "4d", 0, 0.5, 0.25], ["B", "4e", 0, 0, 0.3552], ["C", "2b", 0, 0, 0.5]], "relaxed_in": "r²SCAN", "starting_structure": "a calculated one from the Materials Project"}, "ground_state": {"method": "r²SCAN", "program": "our DFT code", "energy_above_hull_meV_per_atom": 0, "magnetic_order": "ferromagnetic", "kind_of_order_is_decided_in_this_method": false}, "notes_on_the_results": {"notes": ["The spins were started in the crystal's ferromagnetic order. The reference, rhodium, is calculated with no moments allowed, so any shift includes what the moments themselves do.", "The remaining notes are on the crystal's structure and ground state.", "The magnetic order is undecided, since the lowest states are too close to rank with confidence."]}, "run_times": {"this_property": ["VASP, r²SCAN ground state with its core levels, 2 runs: 19 s (1 atom, 25×25×25 k-mesh) and 2.5 min (6 atoms, 1,200 k-points, spin-polarised) on 16 vCPUs (AMD EPYC).", "VASP, r²SCAN ΔSCF core-level binding energy from a ground state and a core-hole run, 2 runs: 7.0 min (27 atoms, 4×4×4 k-mesh) and 27 min (54 atoms, 32 k-points, spin-polarised) on 16 vCPUs (AMD EPYC).", "Together these used 9.8 vCPU-hours.", "Its runs, timed or not, include those on its reference."]}}